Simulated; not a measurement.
{"formula": "CsGeBr3", "space_group": "R3m", "property": "surface energy and band edges", "of": {"face": "(1 1 -2 0)", "termination": "Br, with CsGeBr at 1.89 Å beneath it as cut"}, "method": {"name": "r²SCAN+rVV10 on a slab, with HSE06 for the band edges that are marked so", "program": "dft", "known_error": "In our tests on ten faces, ionisation energies were on average 0.4 eV off in HSE06 and 0.8 in r²SCAN, and up to 1.1 and 1.7 too low (MgO), and seven faces' affinities 0.3 and 0.4 eV off on average, and up to 0.9 and 1.2; the surface energy is untested."}, "notes": ["The cut parts a slightly buckled plane of atoms, and a face that ends in the whole plane can have very different values.", "The slab is bare and stoichiometric. A learned potential (PET-OMat) chose its cut and starting positions, from which r²SCAN+rVV10 relaxed it, with its middle held. A reconstruction may have been missed.", "The remaining notes are on the crystal's structure and ground state.", "The gap of a halide in r²SCAN+rVV10 is typically 25 to 35% too narrow, by our tests."], "caution": "Some of these results are doubtful; see the notes after them.", "structure": {"cell": {"a": 7.827, "c": 9.849}, "sites": [["Cs", "3a", 0, 0, 0], ["Ge", "3a", 0, 0, 0.4767], ["Br", "9b", 0.1606, 0.8394, 0.3423]], "relaxed_in": "r²SCAN+rVV10", "starting_structure": "a calculated one from the Materials Project", "slab": {"atoms": 30, "thickness_A": 23.5, "surface_cell": {"a": 5.59, "b": 7.97, "gamma": 88.5}}}, "values": {"surface_energy_J_per_m2": 0.18, "ionisation_energy_eV": 4.98, "electron_affinity_eV": 3.78, "ionisation_energy_hse06_eV": 5.13, "electron_affinity_hse06_eV": 3.6, "gap_at_face_eV": 1.2, "tensile_surface_stress_averaged_over_directions_N_per_m": 0.1, "outer_atoms_move_out_from_slab_middle_A": {"Br": -0.27}}, "ground_state": {"method": "r²SCAN+rVV10", "program": "dft", "energy_above_hull_meV_per_atom": 0, "magnetic_order": "none"}, "notes_on_the_results": {"notes": ["The final run, on a finer mesh than the relaxation's, leaves forces of up to 0.15 eV/Å, so the moves are rough.", "The cut breaks 13.5 Cs–Br (3.92 to 3.96 Å) bonds per nm², besides 4.5 Ge–Br (3.05 Å) contacts, for the two new faces together."]}, "run_times": {"this_property": ["The learned potential PET-OMat, first guess at the structure, which DFT may not use (5 atoms): 13 s on 4 vCPUs (AMD EPYC).", "The learned potential PET-OMat, screening and relaxations of candidate slabs, 5 runs (at most 128 atoms): from 53 s (1 face) to 2.7 min (12 faces) on 16 vCPUs (AMD EPYC), summing to 6.5 min.", "r²SCAN+rVV10 relaxation in a fixed cell, 2 runs (9 k-points, cell with vacuum): 30 s (20 atoms, 6 steps) and 47 s (30 atoms, 4 steps) on 16 vCPUs.", "r²SCAN+rVV10 single point, 10 runs (cell with vacuum): from 15 s (20 atoms, 16 k-points) to 63 s (20 atoms, 100 k-points) on 16 vCPUs (Intel Xeon), summing to 5.5 min.", "r²SCAN+rVV10 single point, 7 runs: from 5 s (5 atoms, 80 k-points) to 77 s (5 atoms, 1,200 k-points) on 4 vCPUs (Intel Xeon), summing to 2.5 min.", "r²SCAN+rVV10 single point with band energies (30 atoms, 12 k-points, bands at 29 k-points, cell with vacuum): 60 s on 16 vCPUs (AMD EPYC).", "r²SCAN+rVV10 single point with band energies, 2 runs (5 atoms, bands at 1 k-point): 7 s (108 k-points) and 7 s (54 k-points) on 4 vCPUs (Intel Xeon).", "HSE06 single point with band energies (5 atoms, 108 k-points, bands at 1 k-point): 16 s on 16 vCPUs (AMD EPYC).", "HSE06 single point (20 atoms, 6 k-points, cell with vacuum): 44 s on 16 vCPUs (Intel Xeon).", "Together these used 4.3 vCPU-hours.", "These runs were for 8 cuts of its faces together."]}}